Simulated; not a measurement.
{"material": "amorphous SiO₂/largely crystalline HfO₂ with an oxide layer of 75% Y and 25% Lu", "family": "dipole layers between amorphous silica and largely crystalline hafnia", "design": {"dopant": "Y", "codopant": "Lu", "share": 25}, "added_cations_1e14_per_cm2": {"Lu": 1.81, "Y": 5.44}, "method": "Learned potentials made this structure. NEP89 quenched the two films, and PET-MAD relaxed them, and then, with every mass set to 25 u, melted the middle of the stack at 5000 K, held it at 3200 K for 4.5 ps, cooled it to 1400 K in 9 ps and then to 100 K, and relaxed it. r²SCAN at 500 eV (PAW, Γ point, dipole correction) then relaxed it for up to 12 steps, towards 0.12 eV/Å. Atoms tagged 0 stayed where the potentials put them, and those tagged 2 moved as one body. The undoped stacks' and crystalline oxides' values were calculated beforehand in the DFT code, with the same PAW files. A threshold shift is the vacuum step of a blank, which is the same stack with a layer of HfO₂, less this stack's.", "check_against_measurements": "This method missed its check: for six elements, differences between mean shifts were 0.32 V off, where 0.25 was allowed and predicting no change gives 0.44. That supports a large change's direction, and not its size. The other quantities are unchecked. No measured shift was compared for Lu. Measured with Y alone, in other stacks: −0.14 V for 0.1 nm of its oxide, and −0.22 V for 0.7 nm (Zheng et al., IEEE Transactions on Electron Devices, 2022).", "limits": "There is no silicon channel, gate metal or fixed charge, and the layer was put at the interface by hand. The potentials have no explicit long-range electrostatics. PET-MAD's energies favour large dipoles more than r²SCAN's do, so it probably exaggerates differences between layers. The slab's free faces can set its gap. The melt's height is fixed by an assumed volume for each oxide, which the added thickness mostly repeats.", "note": "This is one small glass. Its step scatters from glass to glass by 0.6 to 1.2 V, depending on the layer, so only the mean of many is a prediction. A state's shares are as the DFT code divides it among the atoms, and another division would give other shares.", "zero_of_the_shifts": "The blank only adds HfO₂ to HfO₂, which should shift nothing, yet its vacuum step lies 0.26 ± 0.05 V from that of the stack with no layer, for an unknown cause. So the zero of these shifts is unsure by about that much, and those from the blank were mostly more negative than the measured ones.", "threshold_shift_of_all_cells_V": {"mean": -0.288, "standard_error": 0.077, "cells": 128, "mean_from_the_stack_with_no_layer": -0.024}, "r2SCAN": {"vacuum_step_hafnia_less_silica_eV": -1.422, "slab_gap_eV": 4.121, "highest_filled_state_shares": {"Si": 0.03, "O": 0.95, "Hf": 0.0, "Y": 0.02, "Lu": 0.0}, "lowest_empty_state_shares": {"Si": 0.01, "O": 0.46, "Hf": 0.52, "Y": 0.01, "Lu": 0.0}, "threshold_shift_V": 0.174, "largest_force_left_eV_per_angstrom": 0.319, "dopants": {"Lu": {"effective_coordination_number": 6.36, "oxygen_bond_angstrom": 2.278, "share_of_its_oxygens_on_Si": 0.54, "share_of_its_oxygens_on_Hf": 0.46}, "Y": {"effective_coordination_number": 5.95, "oxygen_bond_angstrom": 2.322, "share_of_its_oxygens_on_Si": 0.58, "share_of_its_oxygens_on_Hf": 0.56}}, "Si_O_Si_bridges": 39, "oxygens_on_one_Si": 18, "O_O_bonds": 0}, "structure_from_the_learned_potentials": {"cell_angstrom": [10.5, 10.5, 29.0], "elements": "Si O O O O O O Si O Si O O Si O Si Si O O O O O O O Si O Si Si Si O Si O O Si O Si O O O Si Si O O O O O O Si Si O O O O O O Si Si O O O O O Si Si O O O O Si O Si O Si Hf O O Hf O O Hf Hf Hf O O Hf O O Hf O O O O O O Hf Hf O O Hf O O O O O O O O Hf O O Hf O O Hf Hf O O Hf O O O O O O Hf O Hf O O O Hf O O O Hf Hf Hf Hf O O O O O Hf Hf Y O Y O O O O O Lu Y Y O Y O O O Lu O O Y", "tags": "11101010101011101001100101010110001111101001011000011100110100110100000121111222111222112121221211121112111222122122121122212111121221212121222211111111111111111111", "positions_angstrom": [[6.762, 3.98, 12.866], [1.951, 2.172, 12.126], [8.856, 2.222, 16.807], [4.388, 4.452, 6.141], [2.216, 8.04, 12.073], [7.135, 4.186, 6.074], [4.172, 0.706, 12.283], [8.097, 5.47, 6.45], [6.718, 2.469, 12.259], [2.338, 1.19, 5.886], [6.594, 1.445, 9.855], [5.652, 2.505, 7.519], [5.641, 7.327, 9.709], [7.057, 6.554, 9.863], [10.218, 2.036, 15.9], [0.326, 8.301, 8.511], [8.09, 7.987, 11.84], [5.387, 7.601, 8.119], [7.51, 8.94, 7.052], [7.487, 0.019, 11.826], [3.841, 6.482, 13.138], [2.685, 3.723, 7.854], [7.8, 0.941, 7.643], [2.439, 3.585, 12.851], [9.202, 10.196, 5.497], [7.529, 1.54, 11.185], [0.176, 9.542, 5.828], [8.378, 5.596, 14.464], [9.549, 5.746, 5.749], [3.011, 1.185, 11.278], [10.211, 6.36, 11.382], [5.148, 8.707, 5.857], [6.307, 1.23, 8.29], [0.181, 9.492, 7.442], [1.451, 8.953, 11.043], [5.895, 5.062, 12.073], [9.476, 8.088, 9.414], [4.46, 6.507, 10.49], [7.376, 5.11, 9.192], [5.132, 10.328, 6.113], [8.233, 4.659, 13.115], [1.743, 5.409, 5.913], [5.978, 4.854, 8.355], [3.472, 4.272, 11.781], [0.517, 6.892, 7.72], [3.315, 1.726, 9.768], [4.385, 5.632, 11.892], [0.481, 6.482, 6.146], [0.49, 7.967, 5.361], [2.345, 2.781, 5.428], [3.814, 0.568, 5.568], [5.857, 8.723, 10.571], [1.58, 8.524, 9.501], [1.076, 4.449, 12.794], [2.765, 4.144, 6.283], [6.256, 7.944, 6.788], [8.033, 4.111, 10.239], [6.037, 8.802, 13.223], [8.501, 5.274, 8.025], [1.872, 10.5, 11.169], [6.557, 0.323, 5.451], [7.849, 10.387, 6.381], [6.851, 9.028, 11.822], [10.381, 9.035, 11.534], [1.267, 0.123, 5.256], [0.966, 2.836, 9.477], [5.297, 0.058, 7.739], [2.272, 2.344, 8.599], [1.971, 1.234, 7.469], [5.749, 4.013, 6.965], [7.004, 6.656, 6.17], [9.454, 7.723, 11.01], [10.038, 2.194, 23.309], [4.381, 5.44, 16.346], [7.486, 4.138, 20.132], [0.95, 5.628, 19.538], [1.813, 0.433, 20.01], [3.64, 3.942, 23.735], [2.198, 7.441, 22.214], [4.789, 5.691, 23.302], [6.133, 4.584, 16.163], [0.715, 9.88, 14.078], [4.793, 7.27, 19.088], [10.036, 5.693, 23.317], [6.038, 5.692, 21.717], [6.08, 0.44, 23.683], [1.058, 2.276, 19.457], [6.895, 5.296, 17.863], [8.888, 7.444, 23.744], [9.623, 1.658, 19.42], [8.892, 0.45, 23.743], [4.556, 0.228, 19.256], [8.889, 3.942, 23.739], [4.787, 9.188, 23.307], [1.186, 9.168, 19.33], [0.788, 9.186, 21.732], [4.941, 2.82, 16.562], [8.461, 3.06, 18.771], [9.929, 6.568, 18.433], [0.831, 3.944, 23.682], [7.279, 7.289, 20.082], [6.978, 6.418, 14.762], [4.754, 3.949, 19.382], [3.316, 9.19, 21.92], [3.422, 0.102, 14.964], [0.692, 3.321, 16.091], [3.035, 6.984, 16.509], [8.567, 2.194, 21.92], [0.832, 0.443, 23.682], [7.453, 7.443, 22.21], [10.324, 4.029, 18.658], [3.64, 7.441, 23.734], [10.039, 9.192, 23.319], [5.889, 5.547, 19.584], [8.566, 9.195, 21.933], [3.312, 5.691, 21.918], [6.516, 8.435, 15.234], [0.795, 2.192, 21.726], [2.66, 2.362, 18.084], [7.077, 9.58, 18.853], [0.786, 5.696, 21.73], [3.319, 2.19, 21.925], [6.081, 3.948, 23.682], [1.73, 9.932, 15.704], [3.641, 0.439, 23.738], [5.434, 9.046, 19.716], [0.472, 0.746, 16.598], [9.839, 1.812, 14.36], [3.169, 3.14, 14.235], [7.454, 0.444, 22.215], [1.826, 7.435, 20.082], [8.565, 5.694, 21.929], [6.08, 7.438, 23.678], [8.439, 7.91, 18.554], [7.451, 3.944, 22.21], [4.698, 2.163, 18.578], [4.787, 2.191, 23.314], [2.014, 8.721, 17.486], [6.041, 2.198, 21.732], [7.949, 8.457, 16.667], [0.83, 7.443, 23.692], [6.041, 9.187, 21.725], [2.202, 3.941, 22.209], [2.203, 0.44, 22.211], [10.15, 3.956, 10.802], [6.769, 1.934, 18.362], [10.428, 5.316, 16.546], [4.721, 8.072, 15.758], [2.244, 8.025, 14.934], [9.8, 9.273, 18.906], [9.108, 1.907, 11.249], [9.781, 6.392, 14.524], [2.821, 3.777, 16.339], [10.485, 0.733, 12.668], [4.962, 1.557, 14.386], [6.458, 0.016, 15.44], [7.75, 0.339, 17.168], [1.858, 5.657, 15.398], [2.014, 5.672, 17.848], [6.101, 3.634, 14.319], [1.209, 6.523, 13.454], [1.921, 3.958, 20.166], [8.374, 4.65, 15.791], [3.764, 8.746, 13.473]]}, "structure_after_r2SCAN": {"cell_angstrom": [10.5, 10.5, 29.0], "elements": "Si O O O O O O Si O Si O O Si O Si Si O O O O O O O Si O Si Si Si O Si O O Si O Si O O O Si Si O O O O O O Si Si O O O O O O Si Si O O O O O Si Si O O O O Si O Si O Si Hf O O Hf O O Hf Hf Hf O O Hf O O Hf O O O O O O Hf Hf O O Hf O O O O O O O O Hf O O Hf O O Hf Hf O O Hf O O O O O O Hf O Hf O O O Hf O O O Hf Hf Hf Hf O O O O O Hf Hf Y O Y O O O O O Lu Y Y O Y O O O Lu O O Y", "tags": "11101010101011101001100101010110001111101001011000011100110100110100000121111222111222112121221211121112111222122122121122212111121221212121222211111111111111111111", "positions_angstrom": [[6.889, 4.058, 12.656], [2.117, 2.167, 12.004], [8.88, 2.324, 16.503], [4.388, 4.452, 6.141], [2.376, 8.103, 11.945], [7.135, 4.186, 6.074], [4.251, 0.586, 12.167], [8.097, 5.47, 6.45], [6.823, 2.495, 12.18], [2.338, 1.19, 5.886], [6.608, 1.451, 9.842], [5.652, 2.505, 7.519], [5.7, 7.389, 9.689], [7.102, 6.592, 9.822], [10.236, 2.055, 15.599], [0.326, 8.301, 8.511], [8.175, 8.024, 11.837], [5.387, 7.601, 8.119], [7.51, 8.94, 7.052], [7.628, 0.053, 11.757], [3.898, 6.539, 13.074], [2.685, 3.723, 7.854], [7.8, 0.941, 7.643], [2.565, 3.596, 12.699], [9.202, 10.196, 5.497], [7.627, 1.563, 11.104], [0.176, 9.542, 5.828], [8.498, 5.717, 14.225], [9.549, 5.746, 5.749], [3.136, 1.159, 11.162], [10.309, 6.401, 11.293], [5.148, 8.707, 5.857], [6.307, 1.23, 8.29], [0.181, 9.492, 7.442], [1.559, 8.984, 10.942], [5.964, 5.126, 11.919], [9.482, 8.166, 9.419], [4.501, 6.619, 10.455], [7.369, 5.127, 9.186], [5.132, 10.328, 6.113], [8.364, 4.734, 12.898], [1.743, 5.409, 5.913], [5.978, 4.854, 8.355], [3.543, 4.355, 11.631], [0.517, 6.892, 7.72], [3.424, 1.774, 9.68], [4.448, 5.707, 11.822], [0.481, 6.482, 6.146], [0.49, 7.967, 5.361], [2.345, 2.781, 5.428], [3.814, 0.568, 5.568], [5.988, 8.807, 10.478], [1.625, 8.46, 9.435], [1.183, 4.439, 12.676], [2.765, 4.144, 6.283], [6.256, 7.944, 6.788], [8.013, 4.14, 10.249], [6.084, 8.9, 13.119], [8.501, 5.274, 8.025], [1.959, 10.536, 10.901], [6.557, 0.323, 5.451], [7.849, 10.387, 6.381], [6.947, 9.087, 11.753], [10.508, 9.051, 11.525], [1.267, 0.123, 5.256], [0.988, 2.816, 9.491], [5.297, 0.058, 7.739], [2.272, 2.344, 8.599], [1.971, 1.234, 7.469], [5.749, 4.013, 6.965], [7.004, 6.656, 6.17], [9.535, 7.768, 11.002], [10.014, 2.148, 22.897], [4.509, 5.478, 16.124], [7.504, 4.142, 19.676], [1.007, 5.548, 19.19], [1.806, 0.344, 19.631], [3.616, 3.897, 23.324], [2.173, 7.396, 21.802], [4.764, 5.646, 22.89], [6.289, 4.741, 15.891], [1.475, 10.261, 13.716], [4.625, 7.181, 18.662], [10.012, 5.648, 22.906], [6.014, 5.646, 21.305], [6.056, 0.395, 23.271], [1.195, 2.199, 19.007], [6.998, 5.833, 17.514], [8.864, 7.399, 23.332], [9.758, 1.418, 18.945], [8.867, 0.404, 23.332], [4.631, 0.165, 18.944], [8.865, 3.896, 23.327], [4.762, 9.143, 22.896], [0.994, 9.113, 19.038], [0.763, 9.141, 21.32], [5.202, 2.846, 16.295], [8.584, 2.901, 18.5], [9.99, 6.435, 18.09], [0.807, 3.899, 23.27], [7.171, 7.308, 19.718], [7.068, 6.486, 14.505], [4.891, 3.895, 18.876], [3.291, 9.144, 21.508], [3.766, 0.223, 15.087], [0.839, 3.229, 15.817], [3.181, 7.059, 16.382], [8.543, 2.149, 21.508], [0.807, 0.398, 23.27], [7.429, 7.398, 21.798], [10.406, 3.9, 18.368], [3.615, 7.396, 23.323], [10.014, 9.147, 22.907], [5.875, 5.558, 19.202], [8.542, 9.15, 21.521], [3.288, 5.646, 21.507], [6.624, 8.551, 15.093], [0.77, 2.147, 21.315], [2.809, 2.209, 17.7], [6.904, 9.237, 18.075], [0.762, 5.651, 21.318], [3.294, 2.145, 21.514], [6.056, 3.903, 23.27], [1.974, 10.089, 15.593], [3.616, 0.394, 23.326], [5.422, 8.922, 19.263], [0.287, 0.626, 16.279], [9.836, 1.814, 14.075], [3.349, 3.189, 14.055], [7.43, 0.399, 21.804], [1.766, 7.4, 19.714], [8.541, 5.649, 21.517], [6.055, 7.392, 23.266], [8.317, 7.562, 18.015], [7.427, 3.899, 21.798], [4.929, 2.037, 18.208], [4.762, 2.146, 22.903], [2.059, 8.785, 17.326], [6.016, 2.152, 21.32], [8.325, 8.35, 16.16], [0.806, 7.398, 23.28], [6.016, 9.142, 21.313], [2.178, 3.896, 21.798], [2.179, 0.395, 21.799], [10.18, 4.03, 10.75], [6.967, 1.678, 18.196], [10.596, 5.268, 16.217], [4.835, 8.145, 15.676], [2.327, 8.168, 14.855], [9.612, 9.112, 18.466], [9.194, 1.95, 11.091], [9.934, 6.448, 14.274], [3.008, 3.812, 16.104], [10.672, 0.818, 12.435], [5.309, 1.581, 14.334], [6.798, 0.06, 15.295], [8.335, 0.124, 17.064], [2.022, 5.705, 15.179], [2.133, 5.591, 17.571], [6.243, 3.765, 14.128], [1.426, 6.542, 13.282], [2.019, 3.88, 19.766], [8.492, 4.771, 15.564], [3.801, 8.958, 13.369]]}, "run_times": ["melt and quench of 2 cells with the learned potential PET-MAD, 64 runs (164 atoms): 2,551 to 5,134 s each on 4 vCPUs (AMD EPYC, Intel Xeon).", "r²SCAN relaxation, 128 runs (164 atoms): 140 to 786 s each on 16 vCPUs (AMD EPYC, Intel Xeon).", "HSE06 single point, 4 runs (164 atoms): 558 to 772 s each on 16 vCPUs (AMD EPYC)."]}